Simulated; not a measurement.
{"formula": "AuAlSn", "space_group": "C2/m", "property": "Mössbauer parameters", "of": {"nucleus": "119Sn"}, "method": {"name": "r²SCAN", "program": "dft", "known_error": "In our tests its isomer shifts missed 27 measured ones by 0.12 mm/s on average, and its splittings were typically a quarter off, and too large for tin(II)."}, "notes": ["The parameters are for atoms at rest. Velocities are for the γ ray of 23.87 keV. The splitting has the sign of eQVzz, for the excited level's tabulated quadrupole moment Q of −132 mb (Stone, IAEA, INDC(NDS)-0833, 2021).", "The isomer shift is against CaSnO₃ or SnO₂, from the density at the nucleus by a straight line that is fitted to the measured shifts of 27 sites. How well it ranks similar crystals hasn't been tested.", "Spin–orbit coupling is left out, which can move the gradients at and beside Au and Sn. In our tests it moved some heavy elements' by next to nothing, and Bi's in Bi₂Se₃ by over half.", "The remaining notes are on the crystal's structure and ground state.", "r²SCAN puts grey tin, the reference for Sn, about 0.1 eV per atom too far below white tin, the metal (against the real difference in Mehl et al., arXiv:2010.07168). So a metal's formation energy can be about 0.1 eV too high for each Sn atom, as our fit to measured intermetallics also finds, with a wide scatter. That changes its energy above the hull only where elemental Sn is a competing phase."], "caution": "The crystal's structure or ground state is in some doubt; see the notes after the results.", "values": {"sites": {"Sn": {"isomer_shift_mm_per_s": 2.57, "quadrupole_splitting_mm_per_s": 0.13, "Vzz_1e21_V_per_m2": -1.53, "asymmetry": 0.22, "Vzz_axis": "at 39° to its shortest bond (to Au)"}}}, "structure": {"cell": {"a": 6.727, "b": 5.457, "c": 6.975, "beta": 104.72}, "sites": [["Au", "4i", 0.1877, 0, 0.7826], ["Al", "4g", 0, 0.2538, 0], ["Sn", "4i", 0.2554, 0, 0.386]], "relaxed_in": "r²SCAN", "starting_structure": "a calculated one from the Alexandria database"}, "ground_state": {"method": "r²SCAN", "program": "dft", "energy_above_hull_meV_per_atom": 112, "magnetic_order": "none"}, "notes_on_the_results": {"notes": ["At Sn, a coarser mesh of k-points changes the quadrupole splitting by 0.01 mm/s.", "By Löwdin's projections, Sn's valence shell holds 1.63 s and 2.54 p electrons, of which the p orbital along the axis of Vzz holds 0.88 electrons, and the two across it 0.83 each on average. These counts move charge from anions to cations, so they compare only between sites with like neighbours, and to about 0.03 electron. In our tests an imbalance of under 0.2 electron followed the gradient poorly. In a few test crystals an s electron was worth about +3.6 mm/s of shift, and a p electron −0.4.", "The remaining notes are on the crystal's structure and ground state.", "Started from a learned potential's guess instead, DFT relaxes the crystal into another form, with space group C2/m and 21.05 Å³ per atom, which is 11 meV per atom lower, and which the energy above the hull doesn't count."]}, "run_times": {"this_property": ["r²SCAN single point with electric field gradients, 2 runs (6 atoms): 25 s (1,575 k-points) and 41 s (3,456 k-points) on 16 vCPUs (Intel Xeon).", "r²SCAN single point (6 atoms, 768 k-points): 64 s on 4 vCPUs (Intel Xeon).", "Together these used 22 vCPU-minutes."]}}